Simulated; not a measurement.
{"formula": "BaB2O4", "space_group": "R3c", "property": "surface energy and band edges", "of": {"face": "(1 1 -2 3)", "terminations": ["2 O (out of BO3), with BO2 (out of B2O2) at 0.38 Å, B (out of BO) at 0.58 Å, BO (out of BO2) at 0.95 Å and O at 1.09 Å beneath it as cut", "O (out of BO2), with O (out of BO) at 0.37 Å, B (out of B2O2) at 0.51 Å, O at 0.80 Å, BO (out of BO3) at 0.93 Å and O at 1.14 Å beneath it as cut"]}, "method": {"name": "r²SCAN on a slab", "program": "dft"}, "notes": ["The cut isn't flat, but goes round some atoms.", "The cut breaks 12.1 Ba–O (2.63 to 3.05 Å) bonds per nm², for the two new faces together.", "The slab's two sides differ, so its energy and stress are their means, and any pair of numbers is in the order of the terminations.", "The slab is bare and stoichiometric. A learned potential (PET-OMat) chose its cut.", "The remaining notes are on the crystal's structure and ground state.", "A real form can lie above another if it is made at high pressure or temperature. DFT can also misrank two forms, as r²SCAN puts rutile above anatase, and hcp Co above bcc.", "The gap in r²SCAN is typically 20 to 30% too narrow, by our tests."], "caution": "Some of these results are doubtful; see the notes after them.", "structure": {"cell": {"a": 12.57, "c": 12.701}, "sites": [["Ba", "18b", 0.0032, 0.3601, 0], ["B", "18b", 0.1232, 0.0221, 0.1382], ["B", "18b", 0.1296, 0.0426, 0.8761], ["O", "18b", 0.0218, 0.1186, 0.6357], ["O", "18b", 0.0413, 0.1241, 0.3782], ["O", "18b", 0.1417, 0.4288, 0.8116], ["O", "18b", 0.1696, 0.4177, 0.5374]], "relaxed_in": "r²SCAN", "starting_structure": "a measured one from the Crystallography Open Database", "slab": {"atoms": 210, "thickness_A": 17.6, "surface_cell": {"a": 8.4, "b": 19.66, "gamma": 87.1}}}, "values": {"mean_surface_energy_J_per_m2": null, "ionisation_energy_eV": null, "electron_affinity_eV": null}, "ground_state": {"method": "r²SCAN", "program": "dft", "energy_above_hull_meV_per_atom": 8, "magnetic_order": "none"}, "notes_on_the_results": {"notes": ["As cut, the slab has an electric field inside, from a polar cut or from charge that passes between its sides, and it wasn't relaxed. Another termination of this face needn't have one. Such a field tilts a slab's levels, and makes its energy depend on its thickness. So its figures are unreliable, and none is given as a value.", "The remaining notes are on the crystal's structure and ground state.", "The crystal lies 8 meV per atom above another structure of this formula, one from our own calculations in space group P2_1/c."], "on_the_method": {"known_error": "None applies, since it gives no value."}}, "run_times": {"this_property": ["The learned potential PET-OMat, first guess at the structure, which DFT may not use (42 atoms): 14 s on 4 vCPUs (AMD EPYC).", "The learned potential PET-OMat, screening and relaxations of candidate slabs, 7 runs: from 16 s (at most 128 atoms) to 14 min (at most 200 atoms, 4 faces) on 16 vCPUs, summing to 50 min.", "r²SCAN single point, 14 runs: from 20 s (84 atoms, 4 k-points, cell with vacuum) to 13 min (252 atoms, 20 k-points, cell with vacuum) on 16 vCPUs (AMD EPYC), summing to 50 min.", "r²SCAN single point (42 atoms, 42 k-points): 85 s on 4 vCPUs (AMD EPYC).", "r²SCAN single point, 4 runs (42 atoms): from 26 s (24 k-points) to 46 s (32 k-points) on 4 vCPUs, summing to 2.5 min.", "r²SCAN relaxation in a fixed cell, 3 runs (4 k-points, cell with vacuum): from 48 s (84 atoms, 8 steps) to 77 s (126 atoms, 7 steps) on 16 vCPUs (AMD EPYC), summing to 3.4 min.", "r²SCAN single point with band energies (126 atoms, 6 k-points, bands at 17 k-points, cell with vacuum): 2.7 min on 16 vCPUs (AMD EPYC).", "r²SCAN single point with band energies (42 atoms, 3×3×3 k-mesh, bands at 1 k-point): 27 s on 4 vCPUs (AMD EPYC).", "HSE06 single point with band energies (42 atoms, 3×3×3 k-mesh, bands at 1 k-point): 74 s on 16 vCPUs (AMD EPYC).", "HSE06 single point (84 atoms, 4 k-points, cell with vacuum): 2.4 min on 16 vCPUs (AMD EPYC).", "Together these used 30 vCPU-hours.", "These runs were for 8 cuts of its faces together."]}}